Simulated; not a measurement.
{"formula": "Rb5Te2Br2", "space_group": "Cmce", "property": "relaxed structure and formation energy", "method": {"name": "r²SCAN+rVV10", "program": "dft"}, "notes": ["The values with spin–orbit coupling rest on a further run, with no atom moved and the spins started along c. All the others leave it out.", "The hull is built from a list of measured and predicted phases of these elements, in the same method. Most of those were relaxed by a learned potential and then loosely by DFT, which in a few left the potential's cell as it was.", "A label such as Rb1 counts that element's sites, in the structure's order.", "The formation energy is relative to bcc Rb, trigonal Te and solid Br₂.", "Our list of phases has no other structure of this formula, so none was compared.", "Where the moments lie on non-metals, the gap in r²SCAN+rVV10 can be far narrower than a hybrid functional's.", "r²SCAN+rVV10 can choose the wrong magnetic order, or give one to a crystal that really has none."], "caution": "Some of these results are doubtful; see the notes after them.", "values": {"formation_energy_eV_per_atom": -1.469, "energy_above_hull_meV_per_atom": 50, "cohesive_energy_eV_per_atom": 2.82, "band_gap_eV": 0.74, "gap_is_direct": false, "least_direct_gap_eV": 1.43, "density_g_per_cm3": 3.76, "volume_Å3_per_atom": 41.37, "magnetic_order": "ferromagnetic", "kind_of_order_is_decided_in_this_method": false, "net_moment_μB_per_formula_unit": 1.0, "formation_energy_with_spin_orbit_eV_per_atom": -1.467, "band_gap_with_spin_orbit_eV": 0.71, "dimensions_of_bonding": 3, "is_polar": false, "nearest_neighbours_Å": {"Te–Te": 3.4, "Rb–Br": 3.47}, "neighbours": {"Rb1": "2 Br at 3.50 Å and 4 Te (2 at 3.64 and 2 at 3.65 Å) [RbBr₂Te₄ octahedron]", "Rb2": "3 Br (1 at 3.47, 1 at 3.60 and 1 at 3.66 Å) and 3 Te (1 at 3.63 and 2 at 3.67 Å)", "Te": "1 Te at 3.40 Å and 8 Rb at 3.63 to 3.67 Å", "Br": "7 Rb at 3.47 to 3.66 Å"}, "lowest_mixture_of_other_formulas": [{"formula": "RbBr", "space_group": "Pm-3m", "share_of_atoms": 0.444, "formation_energy_eV_per_atom": -1.985, "structure_is_from": "the Materials Project"}, {"formula": "Rb5Te3", "space_group": "I4/m", "share_of_atoms": 0.444, "formation_energy_eV_per_atom": -1.175, "structure_is_by_analogy": true}, {"formula": "Rb2Te2", "space_group": "Pbam", "share_of_atoms": 0.111, "formation_energy_eV_per_atom": -1.033, "structure_is_from": "the Materials Project"}], "energy_above_that_mixture_meV_per_atom": 50}, "structure": {"cell": {"a": 17.289, "b": 9.252, "c": 9.31}, "sites": [["Rb", "4a", 0, 0, 0], ["Rb", "16g", 0.1405, 0.1668, 0.3374], ["Te", "8f", 0, 0.129, 0.63], ["Br", "8d", 0.2022, 0, 0]], "relaxed_in": "r²SCAN+rVV10", "before_relaxation": {"source": "a guess, made by putting other elements into a known structure and scaling its cell", "space_group": "Cmce", "cell": {"a": 17.96, "b": 9.311, "c": 9.326}, "sites": [["Rb", "4a", 0, 0, 0], ["Rb", "16g", 0.1313, 0.1639, 0.3381], ["Te", "8f", 0, 0.1287, 0.629], ["Br", "8d", 0.2033, 0, 0]]}}, "notes_on_the_results": {"notes": ["DFT reaches this structure both by itself and after a learned potential has taken the relaxation's first steps. No distortion of lower symmetry was looked for, except any that an order of spins or orbitals brings, so the crystal may be unstable against one.", "The RbBr in the mixture lies 3 meV per atom below its usual form, which is in space group Fm-3m (COD 9009737).", "The magnetic order is undecided, since the lowest states are too close to rank with confidence.", "The band gap runs from the top of the valence bands at Γ in the majority spin to the bottom of the conduction bands at a point near k = (0.05, 0.14, 0.37) in the other. At their nearest, the two edges' k-points lie 0.27 Å⁻¹ apart. The least direct gap within one spin lies at a point near k = (0, 0.33, 0.33). Here k is in the reciprocal axes of the conventional cell."], "on_the_method": {"known_error": "On compounds with a large volume per atom in our tests, it missed measured formation enthalpies by 0.06 eV per atom and volumes by 1.7% on average. Its competing phases and elements may have used any of our builds. Put on one zero, their energies agreed within 0.13 meV per atom in nine of ten, but about one magnetic run in fifty ended in another state."}}, "run_times": {"relaxation_and_ground_state": ["The learned potential PET-MAD, first guess at the structure, which DFT may not use (18 atoms): 19 s on 4 vCPUs (AMD EPYC).", "r²SCAN+rVV10 single point, 12 runs (spin-polarised): from 9 s (18 atoms, 3×3×3 k-mesh, light settings) to 57 s (18 atoms, 3×3×3 k-mesh) on 16 vCPUs (Intel Xeon), summing to 5.6 min.", "r²SCAN+rVV10 single point (18 atoms, 3×3×3 k-mesh, light settings): 13 s on 4 vCPUs (Intel Xeon).", "r²SCAN+rVV10 relaxation, 4 runs (spin-polarised): from 25 s (18 atoms, 3×3×3 k-mesh, 5 steps) to 3.2 min (36 atoms, 36 k-points, 2 steps) on 16 vCPUs (Intel Xeon), summing to 4.8 min.", "r²SCAN+rVV10 single point, 3 runs (18 atoms, 3×3×3 k-mesh, spin-polarised, light settings): 51 to 84 s each on 16 vCPUs (Intel Xeon), summing to 3.2 min.", "r²SCAN+rVV10 single point with band energies, 4 runs (18 atoms, spin-polarised): from 23 s (72 k-points, bands at 15 k-points) to 91 s (3×3×3 k-mesh, bands at 19 k-points) on 16 vCPUs (Intel Xeon), summing to 3.5 min.", "r²SCAN+rVV10+SOC single point with band energies (18 atoms, 3×3×3 k-mesh, bands at 19 k-points): 86 s on 16 vCPUs (Intel Xeon).", "Together these used 5.0 vCPU-hours."]}}